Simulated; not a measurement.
{"formula": "Ti3Zn2", "space_group": "I4/mmm", "property": "relaxed structure and formation energy", "method": {"name": "r²SCAN", "program": "dft", "known_error": "On alloys and other crystals with few anions or none in our tests, it missed measured formation enthalpies by 0.05 eV per atom and volumes by 1.5% on average. Its competing phases and elements may have used one too. Put on one zero, their energies agreed within 0.13 meV per atom in nine of ten, but about one magnetic run in fifty ended in another state."}, "notes": ["A learned potential took the relaxation's first steps, and DFT finished it. No distortion of lower symmetry was looked for, except any that an order of spins or orbitals brings, so the crystal may be unstable against one.", "The hull is built from a list of measured and predicted phases of these elements, in the same method. Most of those were relaxed by a learned potential and then loosely by DFT, which in a few left the potential's cell as it was.", "In our tests the cohesive energies of 22 transition metals missed by 0.4 eV per atom on average, and a compound carries its elements' errors in proportion.", "The states at the Fermi level are averaged over about 0.1 eV.", "A label such as Ti1 counts that element's sites, in the structure's order.", "The formation energy is relative to ω-Ti (lower in r²SCAN than its usual form) and hcp Zn.", "Our list of phases has no other structure of this formula, so none was compared.", "r²SCAN can give a metal moments that are too large, or that the real one lacks, and can choose the wrong order."], "caution": "Some of these results are doubtful; see the notes after them.", "values": {"formation_energy_eV_per_atom": -0.211, "energy_above_hull_meV_per_atom": 3, "cohesive_energy_eV_per_atom": 3.61, "band_gap_eV": 0.0, "states_at_fermi_level_per_eV_per_atom": 0.77, "unenhanced_sommerfeld_coefficient_mJ_per_K2_per_mol_of_atoms": 1.8, "density_g_per_cm3": 5.78, "volume_Å3_per_atom": 15.77, "magnetic_order": "ferromagnetic", "kind_of_order_is_decided_in_this_method": false, "net_moment_μB_per_formula_unit": 0.66, "dimensions_of_bonding": 3, "is_polar": false, "nearest_neighbours_Å": {"Ti–Zn": 2.77}, "neighbours": {"Ti1": "8 Zn at 2.77 Å and 4 Ti at 2.87 Å [cuboctahedron]", "Ti2": "4 Zn at 2.79 Å and 8 Ti (4 at 2.83 and 4 at 2.87 Å) [cuboctahedron]", "Zn": "8 Ti (4 at 2.77 and 4 at 2.79 Å) and 4 Zn at 2.87 Å [cuboctahedron]"}, "lowest_mixture_of_other_formulas": [{"formula": "Ti2Zn", "space_group": "I4/mmm", "share_of_atoms": 0.6, "formation_energy_eV_per_atom": -0.18, "structure_is_from": "the Materials Project"}, {"formula": "TiZn", "space_group": "P4/mmm", "share_of_atoms": 0.4, "formation_energy_eV_per_atom": -0.263, "structure_is_by_analogy": true}], "energy_above_that_mixture_meV_per_atom": 3}, "structure": {"cell": {"a": 2.869, "c": 19.162}, "sites": [["Ti", "2a", 0, 0, 0], ["Ti", "4e", 0, 0, 0.1984], ["Zn", "4e", 0, 0, 0.4019]], "relaxed_in": "r²SCAN", "before_relaxation": {"source": "a calculated one from the Open Quantum Materials Database", "space_group": "I4/mmm", "cell": {"a": 2.919, "c": 18.538}, "sites": [["Ti", "2a", 0, 0, 0], ["Ti", "4e", 0, 0, 0.1988], ["Zn", "4e", 0, 0, 0.4024]]}}, "notes_on_the_results": {"notes": ["The relaxed crystal is itself among the listed phases, one from OQMD.", "The magnetic order is undecided, since the lowest states are too close to rank with confidence."]}, "run_times": {"relaxation_and_ground_state": ["The learned potential PET-MAD, first guess at the structure, which DFT may not use (5 atoms): 11 s on 4 vCPUs (Intel Xeon).", "r²SCAN single point, 9 runs: from 6 s (5 atoms, 400 k-points, light settings) to 33 s (10 atoms, 200 k-points, spin-polarised, light settings) on 4 vCPUs (AMD EPYC), summing to 2.7 min.", "r²SCAN single point, 5 runs (spin-polarised): from 9 s (10 atoms, 196 k-points, light settings) to 75 s (20 atoms, 400 k-points) on 16 vCPUs (AMD EPYC), summing to 2.7 min.", "r²SCAN relaxation (5 atoms, 484 k-points, spin-polarised, 7 steps): 24 s on 4 vCPUs (AMD EPYC).", "r²SCAN relaxation (20 atoms, 150 k-points, spin-polarised, 6 steps): 46 s on 16 vCPUs (AMD EPYC).", "r²SCAN single point (20 atoms, 144 k-points, spin-polarised, light settings): 23 s on 16 vCPUs (AMD EPYC).", "r²SCAN single point with band energies (5 atoms, 1,600 k-points, bands at 245 k-points, spin-polarised): 13 s on 16 vCPUs (AMD EPYC).", "Together these used 78 vCPU-minutes."]}}